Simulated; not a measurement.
{"series": "Responses to fields and strains: GaN with 6 Ca on cation sites and 6 X on cation sites, in a cell of 48 formula units, stress-free", "what_changes": "the element X", "about": "These values are gathered from the members' own records, and the series may have further members that aren't given here. A pair of members is compared in the methods that have both. The methods disagree on it if two put it in opposite orders, each by more than any stated margin, and it's otherwise too close to tell if one is within that margin. Signs are counted likewise. A percentage is null where the mean size is within the margin. Agreement between methods doesn't show that they're right.", "quantities": [{"quantity": "the wurtzite phase's static permittivity along c", "methods_and_checks": ["DFT, for one domain at 0 K, from structures that the learned potential PET-MAD proposed. Each functional has its own relaxations. Against measurements, the static permittivity of stress-free cells in r²SCAN+rVV10 had errors of +0 to +1% (2 values) in GaN."], "members": [{"member": "Ti", "r²SCAN+rVV10": 12.84, "r²SCAN": 12.94, "PBEsol": 13.74, "LDA": 13.32, "HSE06": 12.49}, {"member": "Zr", "r²SCAN+rVV10": 13.28, "r²SCAN": 13.37, "PBEsol": 14.12, "LDA": 13.71, "HSE06": 12.96}, {"member": "Hf", "r²SCAN+rVV10": 12.58, "r²SCAN": 12.68, "PBEsol": 13.4, "LDA": 12.97, "HSE06": 12.35}, {"member": "Si", "r²SCAN+rVV10": 11.09, "r²SCAN": 11.2, "PBEsol": 11.8, "LDA": 11.34, "HSE06": 10.84}, {"member": "Ge", "r²SCAN+rVV10": 11.17, "r²SCAN": 11.27, "PBEsol": 11.95, "LDA": 11.46, "HSE06": 10.84}, {"member": "Sn", "note": "Its own record lists a doubt. In PBEsol the wurtzite phase's gap is under 0.6 eV, where a functional's error in the gap can weigh heavily on the responses.", "r²SCAN+rVV10": 11.97, "r²SCAN": 12.04, "PBEsol": 12.95, "LDA": 12.4, "HSE06": 11.41}], "agreement": {"margin": 0.05, "all methods": {"on_each_member's_sign": {"agree": 6, "disagree": 0}, "on_each_pair's_order": {"agree": 14, "disagree": 0, "too_close_to_tell": 1}}, "r²SCAN against r²SCAN+rVV10": {"on_each_member's_sign": {"agree": 6, "disagree": 0}, "on_each_pair's_order": {"agree": 15, "disagree": 0}, "mean_difference": 0.095, "mean_absolute_difference_as_percent_of_the_mean_size": 0.8, "mean_absolute_difference_in_changes_between_members_as_percent_of_their_mean_size": 1.4}, "PBEsol against r²SCAN+rVV10": {"on_each_member's_sign": {"agree": 6, "disagree": 0}, "on_each_pair's_order": {"agree": 15, "disagree": 0}, "mean_difference": 0.838, "mean_absolute_difference_as_percent_of_the_mean_size": 6.9, "mean_absolute_difference_in_changes_between_members_as_percent_of_their_mean_size": 10.4}, "LDA against r²SCAN+rVV10": {"on_each_member's_sign": {"agree": 6, "disagree": 0}, "on_each_pair's_order": {"agree": 15, "disagree": 0}, "mean_difference": 0.378, "mean_absolute_difference_as_percent_of_the_mean_size": 3.1, "mean_absolute_difference_in_changes_between_members_as_percent_of_their_mean_size": 9.7}, "HSE06 against r²SCAN+rVV10": {"on_each_member's_sign": {"agree": 6, "disagree": 0}, "on_each_pair's_order": {"agree": 14, "disagree": 0, "too_close_to_tell": 1}, "mean_difference": -0.34, "mean_absolute_difference_as_percent_of_the_mean_size": 2.8, "mean_absolute_difference_in_changes_between_members_as_percent_of_their_mean_size": 11.8}}}, {"quantity": "the wurtzite phase's e33, in C/m²", "methods_and_checks": ["DFT, for one domain at 0 K, from structures that the learned potential PET-MAD proposed. Each functional has its own relaxations. This quantity wasn't checked against measurements in GaN."], "members": [{"member": "Ti", "r²SCAN+rVV10": 1.15, "r²SCAN": 1.07, "PBEsol": 1.13, "LDA": 1.22, "HSE06": 1.08}, {"member": "Zr", "r²SCAN+rVV10": 1.45, "r²SCAN": 1.35, "PBEsol": 1.42, "LDA": 1.55, "HSE06": 1.37}, {"member": "Hf", "r²SCAN+rVV10": 1.37, "r²SCAN": 1.27, "PBEsol": 1.33, "LDA": 1.43, "HSE06": 1.31}, {"member": "Si", "r²SCAN+rVV10": 0.86, "r²SCAN": 0.79, "PBEsol": 0.85, "LDA": 0.92, "HSE06": 0.82}, {"member": "Ge", "r²SCAN+rVV10": 0.88, "r²SCAN": 0.8, "PBEsol": 0.85, "LDA": 0.93, "HSE06": 0.83}, {"member": "Sn", "note": "Its own record lists a doubt. In PBEsol the wurtzite phase's gap is under 0.6 eV, where a functional's error in the gap can weigh heavily on the responses.", "r²SCAN+rVV10": 1.09, "r²SCAN": 1.01, "PBEsol": 1.05, "LDA": 1.14, "HSE06": 1.01}], "agreement": {"margin": 0.015, "all methods": {"on_each_member's_sign": {"agree": 6, "disagree": 0}, "on_each_pair's_order": {"agree": 14, "disagree": 0, "too_close_to_tell": 1}}, "r²SCAN against r²SCAN+rVV10": {"on_each_member's_sign": {"agree": 6, "disagree": 0}, "on_each_pair's_order": {"agree": 14, "disagree": 0, "too_close_to_tell": 1}, "mean_difference": -0.085, "mean_absolute_difference_as_percent_of_the_mean_size": 7.5, "mean_absolute_difference_in_changes_between_members_as_percent_of_their_mean_size": 4.7}, "PBEsol against r²SCAN+rVV10": {"on_each_member's_sign": {"agree": 6, "disagree": 0}, "on_each_pair's_order": {"agree": 14, "disagree": 0, "too_close_to_tell": 1}, "mean_difference": -0.0283, "mean_absolute_difference_as_percent_of_the_mean_size": 2.5, "mean_absolute_difference_in_changes_between_members_as_percent_of_their_mean_size": 4.7}, "LDA against r²SCAN+rVV10": {"on_each_member's_sign": {"agree": 6, "disagree": 0}, "on_each_pair's_order": {"agree": 14, "disagree": 0, "too_close_to_tell": 1}, "mean_difference": 0.065, "mean_absolute_difference_as_percent_of_the_mean_size": 5.7, "mean_absolute_difference_in_changes_between_members_as_percent_of_their_mean_size": 6.9}, "HSE06 against r²SCAN+rVV10": {"on_each_member's_sign": {"agree": 6, "disagree": 0}, "on_each_pair's_order": {"agree": 14, "disagree": 0, "too_close_to_tell": 1}, "mean_difference": -0.0633, "mean_absolute_difference_as_percent_of_the_mean_size": 5.6, "mean_absolute_difference_in_changes_between_members_as_percent_of_their_mean_size": 6.7}}}, {"quantity": "the wurtzite phase's d33 with its plane clamped, in pm/V", "methods_and_checks": ["DFT, for one domain at 0 K, from structures that the learned potential PET-MAD proposed. Each functional has its own relaxations. This quantity wasn't checked against measurements in GaN."], "members": [{"member": "Ti", "r²SCAN+rVV10": 4.21, "r²SCAN": 3.95, "PBEsol": 4.4, "LDA": 4.47, "HSE06": 3.92}, {"member": "Zr", "r²SCAN+rVV10": 5.96, "r²SCAN": 5.57, "PBEsol": 6.16, "LDA": 6.38, "HSE06": 5.59}, {"member": "Hf", "r²SCAN+rVV10": 5.45, "r²SCAN": 5.11, "PBEsol": 5.62, "LDA": 5.7, "HSE06": 5.23}, {"member": "Si", "r²SCAN+rVV10": 2.7, "r²SCAN": 2.51, "PBEsol": 2.81, "LDA": 2.86, "HSE06": 2.56}, {"member": "Ge", "r²SCAN+rVV10": 2.83, "r²SCAN": 2.63, "PBEsol": 2.91, "LDA": 2.98, "HSE06": 2.68}, {"member": "Sn", "note": "Its own record lists a doubt. In PBEsol the wurtzite phase's gap is under 0.6 eV, where a functional's error in the gap can weigh heavily on the responses.", "r²SCAN+rVV10": 3.88, "r²SCAN": 3.62, "PBEsol": 3.96, "LDA": 4.03, "HSE06": 3.55}], "agreement": {"margin": 0.05, "all methods": {"on_each_member's_sign": {"agree": 6, "disagree": 0}, "on_each_pair's_order": {"agree": 15, "disagree": 0}}, "r²SCAN against r²SCAN+rVV10": {"on_each_member's_sign": {"agree": 6, "disagree": 0}, "on_each_pair's_order": {"agree": 15, "disagree": 0}, "mean_difference": -0.273, "mean_absolute_difference_as_percent_of_the_mean_size": 6.6, "mean_absolute_difference_in_changes_between_members_as_percent_of_their_mean_size": 5.8}, "PBEsol against r²SCAN+rVV10": {"on_each_member's_sign": {"agree": 6, "disagree": 0}, "on_each_pair's_order": {"agree": 15, "disagree": 0}, "mean_difference": 0.138, "mean_absolute_difference_as_percent_of_the_mean_size": 3.3, "mean_absolute_difference_in_changes_between_members_as_percent_of_their_mean_size": 4.0}, "LDA against r²SCAN+rVV10": {"on_each_member's_sign": {"agree": 6, "disagree": 0}, "on_each_pair's_order": {"agree": 15, "disagree": 0}, "mean_difference": 0.232, "mean_absolute_difference_as_percent_of_the_mean_size": 5.6, "mean_absolute_difference_in_changes_between_members_as_percent_of_their_mean_size": 7.2}, "HSE06 against r²SCAN+rVV10": {"on_each_member's_sign": {"agree": 6, "disagree": 0}, "on_each_pair's_order": {"agree": 15, "disagree": 0}, "mean_difference": -0.25, "mean_absolute_difference_as_percent_of_the_mean_size": 6.0, "mean_absolute_difference_in_changes_between_members_as_percent_of_their_mean_size": 7.2}}}, {"quantity": "the wurtzite phase's thickness coupling kt², in %", "methods_and_checks": ["DFT, for one domain at 0 K, from structures that the learned potential PET-MAD proposed. Each functional has its own relaxations. This quantity wasn't checked against measurements in GaN."], "members": [{"member": "Ti", "r²SCAN+rVV10": 4.1, "r²SCAN": 3.6, "PBEsol": 3.9, "LDA": 4.4, "HSE06": 3.7}, {"member": "Zr", "r²SCAN+rVV10": 6.9, "r²SCAN": 6.0, "PBEsol": 6.6, "LDA": 7.5, "HSE06": 6.3}, {"member": "Hf", "r²SCAN+rVV10": 6.3, "r²SCAN": 5.5, "PBEsol": 5.9, "LDA": 6.6, "HSE06": 5.9}, {"member": "Si", "r²SCAN+rVV10": 2.3, "r²SCAN": 2.0, "PBEsol": 2.2, "LDA": 2.6, "HSE06": 2.1}, {"member": "Ge", "r²SCAN+rVV10": 2.4, "r²SCAN": 2.1, "PBEsol": 2.3, "LDA": 2.6, "HSE06": 2.3}, {"member": "Sn", "note": "Its own record lists a doubt. In PBEsol the wurtzite phase's gap is under 0.6 eV, where a functional's error in the gap can weigh heavily on the responses.", "r²SCAN+rVV10": 3.8, "r²SCAN": 3.3, "PBEsol": 3.5, "LDA": 4.0, "HSE06": 3.4}], "agreement": {"margin": 0.15, "all methods": {"on_each_member's_sign": {"agree": 6, "disagree": 0}, "on_each_pair's_order": {"agree": 14, "disagree": 0, "too_close_to_tell": 1}}, "r²SCAN against r²SCAN+rVV10": {"on_each_member's_sign": {"agree": 6, "disagree": 0}, "on_each_pair's_order": {"agree": 14, "disagree": 0, "too_close_to_tell": 1}, "mean_difference": -0.55, "mean_absolute_difference_as_percent_of_the_mean_size": 12.8, "mean_absolute_difference_in_changes_between_members_as_percent_of_their_mean_size": 12.9}, "PBEsol against r²SCAN+rVV10": {"on_each_member's_sign": {"agree": 6, "disagree": 0}, "on_each_pair's_order": {"agree": 14, "disagree": 0, "too_close_to_tell": 1}, "mean_difference": -0.233, "mean_absolute_difference_as_percent_of_the_mean_size": 5.4, "mean_absolute_difference_in_changes_between_members_as_percent_of_their_mean_size": 6.3}, "LDA against r²SCAN+rVV10": {"on_each_member's_sign": {"agree": 6, "disagree": 0}, "on_each_pair's_order": {"agree": 14, "disagree": 0, "too_close_to_tell": 1}, "mean_difference": 0.317, "mean_absolute_difference_as_percent_of_the_mean_size": 7.4, "mean_absolute_difference_in_changes_between_members_as_percent_of_their_mean_size": 6.6}, "HSE06 against r²SCAN+rVV10": {"on_each_member's_sign": {"agree": 6, "disagree": 0}, "on_each_pair's_order": {"agree": 14, "disagree": 0, "too_close_to_tell": 1}, "mean_difference": -0.35, "mean_absolute_difference_as_percent_of_the_mean_size": 8.1, "mean_absolute_difference_in_changes_between_members_as_percent_of_their_mean_size": 8.9}}}, {"quantity": "the wurtzite phase's C33, in GPa", "methods_and_checks": ["DFT, for one domain at 0 K, from structures that the learned potential PET-MAD proposed. Each functional has its own relaxations. Against measurements, the stiffness of stress-free cells in r²SCAN+rVV10 had errors of −2 to +5% (5 values) in GaN."], "members": [{"member": "Ti", "r²SCAN+rVV10": 273.0, "r²SCAN": 271.0, "PBEsol": 258.0, "LDA": 274.0, "HSE06": 275.0}, {"member": "Zr", "r²SCAN+rVV10": 244.0, "r²SCAN": 243.0, "PBEsol": 231.0, "LDA": 243.0, "HSE06": 245.0}, {"member": "Hf", "r²SCAN+rVV10": 251.0, "r²SCAN": 249.0, "PBEsol": 237.0, "LDA": 251.0, "HSE06": 250.0}, {"member": "Si", "r²SCAN+rVV10": 320.0, "r²SCAN": 316.0, "PBEsol": 302.0, "LDA": 323.0, "HSE06": 320.0}, {"member": "Ge", "r²SCAN+rVV10": 309.0, "r²SCAN": 305.0, "PBEsol": 291.0, "LDA": 311.0, "HSE06": 310.0}, {"member": "Sn", "note": "Its own record lists a doubt. In PBEsol the wurtzite phase's gap is under 0.6 eV, where a functional's error in the gap can weigh heavily on the responses.", "r²SCAN+rVV10": 281.0, "r²SCAN": 278.0, "PBEsol": 266.0, "LDA": 284.0, "HSE06": 284.0}], "agreement": {"margin": 1.5, "all methods": {"on_each_member's_sign": {"agree": 6, "disagree": 0}, "on_each_pair's_order": {"agree": 15, "disagree": 0}}, "r²SCAN against r²SCAN+rVV10": {"on_each_member's_sign": {"agree": 6, "disagree": 0}, "on_each_pair's_order": {"agree": 15, "disagree": 0}, "mean_difference": -2.67, "mean_absolute_difference_as_percent_of_the_mean_size": 1.0, "mean_absolute_difference_in_changes_between_members_as_percent_of_their_mean_size": 3.9}, "PBEsol against r²SCAN+rVV10": {"on_each_member's_sign": {"agree": 6, "disagree": 0}, "on_each_pair's_order": {"agree": 15, "disagree": 0}, "mean_difference": -15.5, "mean_absolute_difference_as_percent_of_the_mean_size": 5.5, "mean_absolute_difference_in_changes_between_members_as_percent_of_their_mean_size": 6.6}, "LDA against r²SCAN+rVV10": {"on_each_member's_sign": {"agree": 6, "disagree": 0}, "on_each_pair's_order": {"agree": 15, "disagree": 0}, "mean_difference": 1.33, "mean_absolute_difference_as_percent_of_the_mean_size": 0.6, "mean_absolute_difference_in_changes_between_members_as_percent_of_their_mean_size": 5.3}, "HSE06 against r²SCAN+rVV10": {"on_each_member's_sign": {"agree": 6, "disagree": 0}, "on_each_pair's_order": {"agree": 15, "disagree": 0}, "mean_difference": 1.0, "mean_absolute_difference_as_percent_of_the_mean_size": 0.5, "mean_absolute_difference_in_changes_between_members_as_percent_of_their_mean_size": 4.6}}}]}